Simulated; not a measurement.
{"formula": "Bi2MnIrO8", "space_group": "Cmmm", "property": "orbital make-up of the electronic states", "method": {"name": "r²SCAN+U (U = 1.7 eV on Mn), with Löwdin's projections of the states", "program": "our DFT code", "known_error": "In our tests on eleven compounds of Cr to Ni, VASP's U, which acts on other orbitals than our DFT code's, gave the d states 1 to 9 points more of the valence edge, in one made the lowest empty state another band's, and moved the d states' centre up by up to 0.4 eV and the anion's p down by up to 0.6 in the five where those were compared, while another choice of orbitals often changes a share by 10 to 60% of itself."}, "notes": ["Our DFT code projects the states on free atoms' orbitals, made orthogonal by Löwdin's method, and our own script averages over energy, so counts and shares are approximate.", "A shell's centre is the mean energy of the middle 80% of its filled states, over all its element's atoms, and its marks are the means around their 10% and 90% points. Its count includes its share of the bonds, so a formally empty shell has one too.", "What a shell has below the lowest energy that is counted, as in the 2s bands of N, O and F, is left out, so its count can be short.", "Energies are from the Fermi level, and states are counted down to −12 eV, or −17 for Bi 6s. A shell may have gaps between its marks, so its centre is a mean and needn't be a level. Weight in a distant band can pull a mark far out, and the centre too.", "The U lowers the filled states of the shell that it acts on and raises the empty ones, so these figures depend on its size.", "Densities of states are of both spins, and are converged to about 5%, except beside narrow peaks and in dips. Those at the Fermi level are averaged over about 0.1 eV, so beside a steep edge they take in its tail.", "The rest of the states lies in shells that aren't named, such as most elements' outer s, or in no orbital, as between the atoms. Most metals' empty p shells aren't projected on, so their neighbours' counts and shares take in part of that weight.", "These states are calculated without spin–orbit coupling, which would split Bi 6p and Ir 5d.", "The remaining notes are on the crystal's structure and ground state.", "The magnetic orders were compared without spin–orbit coupling, which is strong on Ir, and can change which is lowest.", "r²SCAN+U can choose the wrong magnetic order, or give one to a crystal that really has none."], "caution": "The crystal's structure or ground state is in some doubt; see the notes after the results.", "structure": {"cell": {"a": 6.65, "b": 6.78, "c": 6.763}, "sites": [["Bi", "4k", 0, 0, 0.2477], ["Mn", "2b", 0.5, 0, 0], ["Ir", "2c", 0.5, 0, 0.5], ["O", "4g", 0.2095, 0, 0], ["O", "4h", 0.2137, 0, 0.5], ["O", "8n", 0, 0.3222, 0.2624]], "relaxed_in": "r²SCAN+U (U = 1.7 eV on Mn)", "starting_structure": "a calculated one from the Alexandria database"}, "values": {"filled_shells": {"Bi 6s": {"electrons_per_atom": 1.4, "centre_eV": -9.34, "lower_mark_eV": -11.1, "upper_mark_eV": -1.4}, "Bi 6p": {"electrons_per_atom": 1.1, "centre_eV": -5.5, "lower_mark_eV": -7.4, "upper_mark_eV": -2.7}, "Mn 3d": {"electrons_per_atom": 4.9, "centre_eV": -3.98, "lower_mark_eV": -5.9, "upper_mark_eV": -1.4}, "Ir 5d": {"electrons_per_atom": 6.4, "centre_eV": -4.27, "lower_mark_eV": -7.2, "upper_mark_eV": -0.7}, "O 2p": {"electrons_per_atom": 4.9, "centre_eV": -4.02, "lower_mark_eV": -7.2, "upper_mark_eV": -1.7}}, "states_at_the_fermi_level_per_eV_per_atom": 0.23, "mean_states_per_eV_per_atom_in_ranges_from_the_fermi_level": {"−1.5 to 0 eV": 0.32, "−0.3 to 0 eV": 0.18, "0 to 0.3 eV": 0.25, "0 to 1.5 eV": 0.28}, "shares_at_the_fermi_level_percent": {"O 2p": 51, "Ir 5d": 26, "Bi 6s": 12, "Mn 3d": 4, "Bi 6p": 2, "the rest": 5}, "states_at_the_fermi_level_per_eV_per_atom_of_its_element": {"Bi 6s": 0.16, "Bi 6p": 0.029, "Mn 3d": 0.11, "Ir 5d": 0.73, "O 2p": 0.18}}, "ground_state": {"method": "r²SCAN+U", "program": "our DFT code", "energy_above_hull_meV_per_atom": 124, "magnetic_order": "antiferromagnetic", "kind_of_order_is_decided_in_this_method": false}, "notes_on_the_results": {"notes": ["Within 1.5 eV of the Fermi level the density of states, per eV and atom and averaged over about 0.1 eV, is highest (0.61) at −0.75 eV. It stays above half of that from −1.28 to −0.58 eV. Within 1.5 eV of the Fermi level it is lowest (0.001) at the upper end of that range.", "The remaining notes are on the crystal's structure and ground state.", "The electrons with a U may settle in several states, and this is the lowest that a search found in this cell.", "The crystal comes out as a metal with its U, which suits insulators: a U favours moments, and an order of charges or orbitals that would open a gap can be missed."]}, "run_times": {"this_property": ["Our DFT code, r²SCAN+U single point with density of states (24 atoms, 6×6×6 k-mesh, 11×11×11 k-mesh for the density of states, spin-polarised): 87 s on 16 vCPUs (AMD EPYC)."]}}